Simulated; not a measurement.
{"formula": "K2SrGeCl6", "space_group": "R3", "property": "refractive index and optical absorption", "method": {"name": "r²SCAN+rVV10 by independent particles, moved to HSE06's gap, without excitons, local fields, phonons or spin–orbit coupling", "program": "dft", "known_error": "In our tests on 54 crystals with direct gaps over 1.2 eV, it missed the refractive index measured below the gap by 3% on average, while Abbe numbers were about a quarter too high, and absorption near the edge was often only half the measured."}, "notes": ["The onsets rest on HSE06's gap, which is too narrow in such halides, and leave out excitons, which lower a real edge and so take back part of that error. In our tests on five, that gap lay from 1.5 eV under the measured edge of absorption to 0.3 above it.", "Coordinates of k are in the reciprocal axes of the conventional cell.", "The remaining notes are on the crystal's structure and ground state.", "The gap of a halide in r²SCAN+rVV10 is typically 25 to 35% too narrow, by our tests."], "values": {"refractive_index_at_long_wavelengths": 1.76, "electronic_permittivity": 3.09, "refractive_index_at_589_nm": 1.8, "refractive_index_at_589_nm_by_polarisation": {"across c": 1.81, "along c": 1.79}, "birefringence_at_long_wavelengths": 0.016, "birefringence_at_589_nm": 0.017, "abbe_number": 25, "onset_of_direct_absorption_at_1_per_μm_eV": 4.95, "onset_above_band_gap_eV": 0.02, "onset_of_direct_absorption_at_10_per_μm_eV": 5.02, "direct_absorption_at_589_nm_per_μm": 0, "efficiency_of_an_ideal_solar_cell_0.5_μm_thick_by_direct_absorption_percent": 0.0}, "structure": {"cell": {"a": 7.511, "c": 18.369}, "sites": [["K", "3a", 0, 0, 0], ["K", "3a", 0, 0, 0.4995], ["Sr", "3a", 0, 0, 0.2235], ["Ge", "3a", 0, 0, 0.7206], ["Cl", "9b", 0.0688, 0.3362, 0.795], ["Cl", "9b", 0.0828, 0.72, 0.3004]], "relaxed_in": "r²SCAN+rVV10", "starting_structure": "a calculated one from the Alexandria database"}, "ground_state": {"method": "r²SCAN+rVV10", "program": "dft", "energy_above_hull_meV_per_atom": 76, "magnetic_order": "none"}, "notes_on_the_results": {"notes": ["Every transition is moved up by 0.64 eV, which makes the least direct gap 4.94 eV, as in HSE06. That is also its band gap, to within 0.02 eV.", "The transition across r²SCAN+rVV10's least direct gap, at the zone-boundary point k = (0, 0, 1.5), is allowed: its Kane energy 2|p|²/m is 1.41 eV, as a mean over polarisations (0.00 across c and 4.2 along c).", "The polarisations' onsets lie close together: their spread, from where one reaches 1 per μm to where all do, is 0.02 eV.", "Up to 12 eV, the mean ε₂, smoothed by 0.1 eV, has peaks of 5.1 at 5.4 eV, 5.0 at 7.3 eV, 2.9 at 8.7 eV and 3.1 at 10.2 eV."]}, "run_times": {"this_property": ["HSE06 single point with band energies (10 atoms, 16 k-points, bands at 2 k-points): 22 s on 16 vCPUs (Intel Xeon).", "r²SCAN+rVV10 single point with independent-particle optics (10 atoms, 4×4×4 k-mesh, 100 bands, k·p interpolation between the k-points): 64 s on 4 vCPUs (Intel Xeon).", "r²SCAN+rVV10 single point with independent-particle optics (10 atoms, 4×4×4 k-mesh, 1 k-point for the optics, 31 empty bands): 47 s on 4 vCPUs (Intel Xeon).", "Together these used 13 vCPU-minutes."]}}